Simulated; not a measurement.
{"formula": "CsPrS2", "space_group": "R-3m", "property": "infrared spectrum", "method": {"name": "r²SCAN+rVV10, from the harmonic vibrations at Γ and the Born charges, with the response to a field in r²SCAN", "program": "our DFT code", "known_error": "In our tests of r²SCAN on 200 measured infrared and Raman lines of 41 crystals, half of the frequencies were within 1.6% and nine in ten within 7%, soft ones worst, but no intensity was compared with a measurement; none of those tests used our PAW files with 4f in the core."}, "notes": ["By symmetry, the optical modes are A1g + Eg, seen in Raman spectra alone; and 2A2u + 2Eu, seen in infrared spectra alone.", "Only a few kinds of bond are examined in naming a mode's motion, so it may also stretch others.", "The lines are at their harmonic, transverse frequencies. Stability away from Γ wasn't calculated. Intensities are areas, averaged over directions and for a mole of the formula as it's written. A relative one has the largest as 100, and is null where symmetry forbids the line. Brackets give the direction of the field that is absorbed. Only the main shares of the kinetic energy are given.", "The remaining notes are on the crystal's structure and ground state.", "Pr is calculated as trivalent, with its 4f electrons held in the core, so their moment and levels are left out. Its PAW file is pslibrary's, regenerated with an added f projector that was set by agreement with VASP.", "The gap in r²SCAN+rVV10 is usually too narrow, but the 4f levels that are left out, above all Pr's and Tb's, can really lie inside a wide gap, and make the real one narrower still."], "structure": {"cell": {"a": 4.242, "c": 24.194}, "sites": [["Cs", "3a", 0, 0, 0], ["Pr", "3b", 0, 0, 0.5], ["S", "6c", 0, 0, 0.23]], "relaxed_in": "r²SCAN+rVV10", "starting_structure": "a calculated one from the Materials Project"}, "values": {"infrared_active_lines": 4, "strongest_line_cm-1": 163, "its_intensity_km_per_mol": 1249, "total_intensity_km_per_mol": 1583, "highest_polar_longitudinal_frequency_cm-1": 280, "lines": [{"frequency_cm-1": 59, "symmetry": "Eu (⊥ c)", "relative_intensity": 0, "raman_active": false, "kinetic_energy": "Cs 60%, Pr 34%"}, {"frequency_cm-1": 104, "symmetry": "A2u (∥ c)", "relative_intensity": 5, "raman_active": false, "kinetic_energy": "Cs 61%, Pr 24%, S 15%"}, {"frequency_cm-1": 163, "symmetry": "Eu (⊥ c)", "relative_intensity": 100, "raman_active": false, "kinetic_energy": "S 75%, Pr 24%", "motion": "stretches Pr–S"}, {"frequency_cm-1": 204, "symmetry": "Eg", "relative_intensity": null, "raman_active": true, "kinetic_energy": "S 100%", "motion": "stretches Pr–S"}, {"frequency_cm-1": 223, "symmetry": "A2u (∥ c)", "relative_intensity": 22, "raman_active": false, "kinetic_energy": "S 66%, Pr 34%", "motion": "stretches Pr–S"}, {"frequency_cm-1": 260, "symmetry": "A1g", "relative_intensity": null, "raman_active": true, "kinetic_energy": "S 100%"}]}, "ground_state": {"method": "r²SCAN+rVV10", "program": "our DFT code", "energy_above_hull_meV_per_atom": 0, "magnetic_order_without_4f_moments": "none"}, "notes_on_the_results": {"notes": ["The Born charges, as means over directions and each element's atoms, are 1.41 for Cs, 3.72 for Pr and −2.57 for S. A line's dipole needn't follow from the mean Born charges, since their principal values run from 1.09 to 2.05 for Cs and from 2.17 to 4.50 for Pr."]}, "run_times": {"this_property": ["Our DFT code, r²SCAN+rVV10 finite-difference Γ-point phonons with their ground state (4 atoms, 196 k-points): 1.8 min on 16 vCPUs (Intel Xeon).", "Our DFT code, r²SCAN DFPT permittivity and Born charges with their ground state (4 atoms, 196 k-points, 256-point k-mesh for the field's response in a reduced basis, 672-point k-mesh for the sum of the electric susceptibility): 2.2 min on 4 vCPUs (AMD EPYC).", "Together these used 38 vCPU-minutes."]}}